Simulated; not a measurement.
{"material": "amorphous SiO₂/largely crystalline HfO₂ with an oxide layer of 75% Th and 25% Ge", "family": "dipole layers between amorphous silica and largely crystalline hafnia", "design": {"dopant": "Ge", "codopant": "Th", "share": 75}, "added_cations_1e14_per_cm2": {"Ge": 1.81, "Th": 5.44}, "method": "Learned potentials made this structure. NEP89 quenched the two films, and PET-MAD relaxed them, and then, with every mass set to 25 u, melted the middle of the stack at 5000 K, held it at 3200 K for 4.5 ps, cooled it to 1400 K in 9 ps and then to 100 K, and relaxed it. r²SCAN at 500 eV (PAW, Γ point, dipole correction) then relaxed it for up to 12 steps, towards 0.12 eV/Å. Atoms tagged 0 stayed where the potentials put them, and those tagged 2 moved as one body. The undoped stacks' and crystalline oxides' values were calculated beforehand in the DFT code, with the same PAW files. A threshold shift is the vacuum step of a blank, which is the same stack with a layer of HfO₂, less this stack's.", "check_against_measurements": "This method missed its check: for six elements, differences between mean shifts were 0.32 V off, where 0.25 was allowed and predicting no change gives 0.44. That supports a large change's direction, and not its size. The other quantities are unchecked. No measured shift was compared for Ge. No measured shift was compared for Th.", "limits": "There is no silicon channel, gate metal or fixed charge, and the layer was put at the interface by hand. The potentials have no explicit long-range electrostatics. PET-MAD's energies favour large dipoles more than r²SCAN's do, so it probably exaggerates differences between layers. The slab's free faces can set its gap. The melt's height is fixed by an assumed volume for each oxide, which the added thickness mostly repeats.", "note": "This is one small glass. Its step scatters from glass to glass by 0.6 to 1.2 V, depending on the layer, so only the mean of many is a prediction. A state's shares are as the DFT code divides it among the atoms, and another division would give other shares.", "zero_of_the_shifts": "The blank only adds HfO₂ to HfO₂, which should shift nothing, yet its vacuum step lies 0.26 ± 0.05 V from that of the stack with no layer, for an unknown cause. So the zero of these shifts is unsure by about that much, and those from the blank were mostly more negative than the measured ones.", "threshold_shift_of_all_cells_V": {"mean": -0.305, "standard_error": 0.062, "cells": 126, "mean_from_the_stack_with_no_layer": -0.036}, "r2SCAN": {"vacuum_step_hafnia_less_silica_eV": -1.339, "slab_gap_eV": 4.029, "highest_filled_state_shares": {"O": 0.93, "Si": 0.02, "Hf": 0.0, "Ge": 0.0, "Th": 0.04}, "lowest_empty_state_shares": {"O": 0.5, "Si": 0.01, "Hf": 0.31, "Ge": 0.15, "Th": 0.03}, "threshold_shift_V": 0.312, "largest_force_left_eV_per_angstrom": 0.093, "dopants": {"Ge": {"effective_coordination_number": 3.85, "oxygen_bond_angstrom": 1.752, "share_of_its_oxygens_on_Si": 0.38, "share_of_its_oxygens_on_Hf": 0.38}, "Th": {"effective_coordination_number": 5.78, "oxygen_bond_angstrom": 2.358, "share_of_its_oxygens_on_Si": 0.48, "share_of_its_oxygens_on_Hf": 0.45}}, "Si_O_Si_bridges": 41, "oxygens_on_one_Si": 14, "O_O_bonds": 0}, "structure_from_the_learned_potentials": {"cell_angstrom": [10.5, 10.5, 30.0], "elements": "O Si O Si O O O O O O Si O Si O O O O Si O Si O O O Si O O Si O O O O Si Si Si O O Si O Si O O O O O O O Si Si Si O Si O Si Si O Si O O O O Si O Si Si O O O O O O Si O O Hf O O O O O O O Hf O O Hf O O Hf Hf Hf Hf O O O O O Hf O O O O O Hf O Hf Hf Hf O Hf O Hf Hf O O O Hf O Hf Hf O O O O Hf O O O O O O Hf O O Hf O O Hf O O Hf Hf O O O O O Ge Th Th O O O O Th Ge O O O O Th O O O Th Th O O O", "tags": "100011000101101101011011100110011111000111001110001001111000010000000100112112122211122211122211212112212121122112112112212212222112221121122211111111111111111111111111", "positions_angstrom": [[1.016, 3.058, 10.671], [8.499, 0.38, 6.638], [6.005, 5.307, 8.23], [9.253, 5.872, 7.173], [4.394, 1.414, 11.639], [6.697, 3.429, 10.345], [2.183, 1.842, 8.419], [8.112, 10.235, 8.081], [0.698, 2.908, 6.499], [6.309, 8.989, 9.518], [9.8, 2.844, 7.346], [10.196, 2.595, 15.369], [0.962, 1.862, 9.553], [5.594, 0.103, 7.612], [3.199, 3.936, 12.513], [9.179, 0.063, 11.763], [1.512, 9.627, 8.088], [6.5, 8.362, 10.972], [10.091, 1.973, 8.682], [9.198, 7.126, 10.059], [4.318, 4.045, 9.924], [7.318, 10.379, 5.626], [6.726, 0.964, 9.921], [4.114, 4.73, 11.393], [6.911, 9.35, 12.204], [7.854, 5.862, 6.341], [1.434, 7.113, 6.324], [1.05, 9.539, 12.397], [2.813, 8.399, 10.097], [1.994, 0.681, 6.058], [9.397, 4.352, 7.712], [2.978, 7.419, 14.458], [0.026, 9.843, 11.209], [3.08, 4.402, 14.056], [2.037, 8.372, 15.327], [5.076, 7.78, 11.373], [5.011, 2.874, 6.423], [5.503, 6.865, 6.123], [4.252, 7.87, 6.131], [7.651, 7.235, 10.772], [3.057, 7.968, 12.861], [0.869, 0.439, 10.329], [9.069, 6.907, 8.437], [4.816, 9.271, 5.415], [10.021, 8.506, 10.378], [9.6, 5.799, 10.829], [1.034, 2.114, 14.605], [2.5, 8.381, 8.479], [2.096, 2.129, 6.814], [8.59, 2.023, 6.616], [3.491, 7.54, 11.32], [5.71, 4.23, 5.842], [5.738, 3.947, 9.107], [0.14, 3.271, 12.079], [9.082, 3.116, 11.727], [7.872, 0.123, 12.683], [0.105, 4.524, 13.152], [1.685, 7.072, 7.943], [0.053, 6.23, 6.205], [9.991, 10.393, 6.332], [1.025, 9.971, 6.557], [5.543, 5.07, 12.031], [6.66, 10.376, 8.794], [6.28, 5.552, 6.629], [3.852, 8.416, 7.598], [5.303, 1.534, 5.541], [3.381, 3.003, 6.389], [5.571, 2.79, 7.968], [1.128, 8.597, 5.729], [4.627, 9.856, 14.042], [5.718, 0.02, 5.989], [2.946, 6.941, 5.638], [10.386, 8.115, 19.235], [8.514, 3.833, 19.262], [6.495, 9.234, 22.765], [8.432, 2.559, 17.776], [8.298, 5.21, 20.977], [6.492, 3.987, 22.766], [8.408, 4.998, 16.067], [8.245, 3.661, 24.577], [8.244, 8.912, 24.578], [4.742, 5.101, 23.06], [10.094, 2.949, 20.065], [1.359, 0.36, 20.893], [10.109, 1.085, 20.421], [9.993, 9.235, 22.762], [1.251, 1.219, 24.525], [8.243, 10.35, 23.052], [6.207, 5.289, 15.163], [2.253, 4.938, 18.984], [8.356, 6.545, 17.331], [9.996, 1.26, 22.571], [4.745, 1.219, 24.524], [2.991, 3.988, 22.767], [6.709, 10.257, 18.895], [9.962, 0.111, 18.67], [4.745, 10.349, 23.053], [4.652, 0.221, 20.902], [1.242, 3.659, 24.585], [1.859, 0.791, 14.95], [6.354, 0.603, 16.207], [6.494, 6.511, 22.575], [2.993, 7.765, 24.157], [2.327, 5.882, 14.314], [2.993, 2.512, 24.152], [6.386, 6.301, 20.457], [9.994, 2.514, 24.153], [7.246, 3.891, 14.109], [3.049, 1.105, 19.994], [1.239, 8.912, 24.579], [1.244, 5.099, 23.059], [9.905, 6.56, 20.436], [4.757, 9.207, 17.065], [2.996, 1.265, 22.565], [5.323, 7.563, 19.37], [4.517, 7.234, 17.663], [4.739, 3.659, 24.581], [6.413, 1.027, 20.467], [8.52, 9.253, 19.015], [9.997, 3.984, 22.766], [8.237, 1.222, 24.522], [1.138, 5.508, 20.599], [1.25, 6.471, 24.529], [1.242, 10.351, 23.052], [3.064, 3.102, 19.471], [2.998, 6.515, 22.572], [2.992, 9.239, 22.77], [9.993, 6.511, 22.575], [8.246, 6.471, 24.53], [6.345, 6.724, 16.679], [5.31, 3.733, 18.608], [6.492, 1.261, 22.566], [4.745, 8.908, 24.578], [6.495, 7.763, 24.157], [6.027, 3.589, 16.77], [2.51, 7.233, 18.129], [9.994, 7.767, 24.154], [6.763, 2.874, 19.971], [7.033, 1.518, 12.549], [6.492, 2.514, 24.15], [8.246, 5.101, 23.057], [4.744, 6.468, 24.534], [4.908, 1.511, 18.643], [4.09, 5.219, 18.063], [0.827, 2.013, 12.979], [2.514, 10.464, 18.498], [5.51, 0.163, 17.636], [1.237, 8.922, 17.479], [7.824, 2.354, 15.737], [4.473, 4.458, 14.77], [8.02, 10.41, 14.271], [8.116, 8.582, 17.228], [9.482, 5.539, 18.713], [2.888, 0.106, 13.022], [5.992, 1.865, 11.188], [3.16, 6.012, 11.076], [10.152, 7.0, 16.465], [6.871, 5.181, 18.762], [2.052, 3.416, 14.851], [7.876, 4.927, 12.103], [8.057, 7.667, 20.161], [1.224, 4.562, 17.432], [4.956, 5.007, 20.803], [0.222, 5.061, 15.519], [6.323, 8.822, 14.942], [8.275, 0.154, 20.853], [4.404, 7.204, 15.209], [6.977, 6.746, 13.995]]}, "structure_after_r2SCAN": {"cell_angstrom": [10.5, 10.5, 30.0], "elements": "O Si O Si O O O O O O Si O Si O O O O Si O Si O O O Si O O Si O O O O Si Si Si O O Si O Si O O O O O O O Si Si Si O Si O Si Si O Si O O O O Si O Si Si O O O O O O Si O O Hf O O O O O O O Hf O O Hf O O Hf Hf Hf Hf O O O O O Hf O O O O O Hf O Hf Hf Hf O Hf O Hf Hf O O O Hf O Hf Hf O O O O Hf O O O O O O Hf O O Hf O O Hf O O Hf Hf O O O O O Ge Th Th O O O O Th Ge O O O O Th O O O Th Th O O O", "tags": "100011000101101101011011100110011111000111001110001001111000010000000100112112122211122211122211212112212121122112112112212212222112221121122211111111111111111111111111", "positions_angstrom": [[1.078, 3.085, 10.623], [8.499, 0.38, 6.638], [6.005, 5.307, 8.23], [9.253, 5.872, 7.173], [4.392, 1.439, 11.665], [6.726, 3.413, 10.308], [2.183, 1.842, 8.419], [8.112, 10.235, 8.081], [0.698, 2.908, 6.499], [6.342, 8.958, 9.46], [9.8, 2.844, 7.346], [10.348, 2.695, 15.268], [0.982, 1.871, 9.541], [5.594, 0.103, 7.612], [3.246, 4.019, 12.416], [9.244, 0.163, 11.526], [1.512, 9.627, 8.088], [6.592, 8.38, 10.919], [10.091, 1.973, 8.682], [9.298, 7.158, 10.034], [4.305, 3.977, 9.875], [7.318, 10.379, 5.626], [6.686, 0.93, 9.949], [4.15, 4.769, 11.287], [7.041, 9.411, 12.108], [7.854, 5.862, 6.341], [1.434, 7.113, 6.324], [1.033, 9.525, 12.398], [2.882, 8.47, 10.067], [1.994, 0.681, 6.058], [9.397, 4.352, 7.712], [3.216, 7.41, 14.299], [0.108, 9.864, 11.143], [3.256, 4.402, 13.982], [2.363, 8.496, 15.096], [5.174, 7.808, 11.352], [5.011, 2.874, 6.423], [5.503, 6.865, 6.123], [4.252, 7.87, 6.131], [7.759, 7.278, 10.74], [3.123, 7.931, 12.723], [0.999, 0.451, 10.316], [9.069, 6.907, 8.437], [4.816, 9.271, 5.415], [10.13, 8.532, 10.298], [9.722, 5.842, 10.805], [1.19, 2.146, 14.579], [2.5, 8.381, 8.479], [2.096, 2.129, 6.814], [8.59, 2.023, 6.616], [3.598, 7.552, 11.206], [5.71, 4.23, 5.842], [5.738, 3.947, 9.107], [0.286, 3.295, 12.065], [9.211, 3.129, 11.816], [8.003, 0.22, 12.516], [0.356, 4.575, 13.082], [1.685, 7.072, 7.943], [0.053, 6.23, 6.205], [9.991, 10.393, 6.332], [1.025, 9.971, 6.557], [5.59, 5.15, 11.858], [6.66, 10.376, 8.794], [6.28, 5.552, 6.629], [3.852, 8.416, 7.598], [5.303, 1.534, 5.541], [3.381, 3.003, 6.389], [5.571, 2.79, 7.968], [1.128, 8.597, 5.729], [4.768, 9.794, 13.844], [5.718, 0.02, 5.989], [2.946, 6.941, 5.638], [10.715, 8.368, 18.931], [8.813, 3.958, 18.794], [6.867, 9.416, 22.302], [8.629, 2.51, 17.496], [8.659, 5.43, 20.537], [6.864, 4.169, 22.303], [8.593, 5.163, 15.884], [8.617, 3.843, 24.114], [8.617, 9.094, 24.115], [5.115, 5.284, 22.597], [10.387, 3.102, 19.655], [1.701, 0.538, 20.46], [10.459, 1.239, 19.939], [10.366, 9.417, 22.298], [1.623, 1.401, 24.062], [8.615, 10.532, 22.589], [6.371, 5.377, 15.076], [2.624, 5.164, 18.605], [8.605, 6.789, 17.084], [10.369, 1.443, 22.108], [5.117, 1.401, 24.061], [3.363, 4.17, 22.304], [6.969, 10.351, 18.46], [10.368, 0.276, 18.158], [5.117, 10.531, 22.59], [5.032, 0.374, 20.49], [1.614, 3.841, 24.122], [1.88, 0.762, 14.999], [6.437, 0.721, 15.836], [6.866, 6.693, 22.112], [3.365, 7.947, 23.693], [2.537, 5.895, 14.269], [3.365, 2.694, 23.689], [6.738, 6.471, 20.02], [10.366, 2.697, 23.69], [7.372, 3.995, 13.95], [3.423, 1.32, 19.667], [1.612, 9.094, 24.116], [1.616, 5.282, 22.596], [10.287, 6.686, 19.955], [4.901, 9.338, 16.76], [3.368, 1.447, 22.101], [5.559, 7.761, 19.128], [4.76, 7.41, 17.425], [5.112, 3.841, 24.117], [6.782, 1.183, 20.011], [8.837, 9.486, 18.468], [10.369, 4.166, 22.303], [8.609, 1.404, 24.059], [1.48, 5.654, 20.232], [1.622, 6.654, 24.065], [1.615, 10.533, 22.588], [3.48, 3.316, 19.138], [3.37, 6.697, 22.109], [3.364, 9.422, 22.307], [10.366, 6.693, 22.112], [8.618, 6.653, 24.067], [6.611, 6.988, 16.447], [5.583, 3.889, 18.362], [6.864, 1.444, 22.103], [5.117, 9.091, 24.115], [6.867, 7.945, 23.694], [6.32, 3.696, 16.509], [2.767, 7.35, 17.89], [10.366, 7.949, 23.691], [7.098, 3.058, 19.659], [7.085, 1.573, 12.492], [6.864, 2.696, 23.687], [8.618, 5.283, 22.594], [5.116, 6.65, 24.071], [5.263, 1.692, 18.334], [4.447, 5.387, 17.648], [0.991, 2.028, 12.949], [2.94, 10.682, 18.157], [5.666, 0.295, 17.302], [1.574, 9.174, 17.154], [7.982, 2.377, 15.409], [4.697, 4.444, 14.579], [8.277, 10.51, 14.082], [8.433, 8.862, 16.688], [9.883, 5.618, 18.279], [2.938, 0.024, 13.025], [5.966, 1.895, 11.176], [3.248, 6.052, 10.855], [10.416, 7.181, 16.183], [7.198, 5.319, 18.382], [2.277, 3.38, 14.778], [7.944, 4.969, 12.004], [8.357, 7.654, 19.19], [1.597, 4.626, 17.142], [5.313, 5.149, 20.335], [0.377, 5.171, 15.352], [6.564, 8.865, 14.687], [8.645, 0.274, 20.359], [4.664, 7.185, 14.993], [7.2, 6.761, 13.786]]}, "run_times": ["melt and quench of 2 cells with the learned potential PET-MAD, 64 runs (168 atoms): 3,576 to 6,918 s each on 4 vCPUs (AMD EPYC, Intel Xeon).", "r²SCAN relaxation, 127 runs (168 atoms): 183 to 1,219 s each on 16 vCPUs (AMD EPYC, Intel Xeon).", "HSE06 single point, 4 runs (168 atoms): 518 to 1,259 s each on 16 vCPUs (AMD EPYC, Intel Xeon)."]}